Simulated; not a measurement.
{"formula": "Li2W2O7", "space_group": "P-1", "property": "vacancy", "of": {"defect": "W vacancy", "charge": 0}, "method": {"name": "r²SCAN supercell, relaxed in a fixed cell", "program": "dft", "known_error": "In 25 pure metals the vacancy's energy was 0.3 eV from the measured one on average and up to 1.1 eV off, and five vacancies other than O's in compounds with a gap were 0.2 to 1.1 eV too low; no alloy or metallic compound was checked, and of magnetic compounds only two oxides, whose O vacancies were 0.3 and 0.9 eV too high."}, "notes": ["Only the neutral defect was calculated, though in a crystal with a gap a charged one may cost less.", "An element's sites are numbered in the order in which the structure lists them.", "The values leave out spin–orbit coupling.", "The remaining notes are on the crystal's structure and ground state.", "In a wide-gap oxide of Ti, V, Nb, Ta, Mo or W, the gap in r²SCAN is typically 0 to 15% below the measured edge of absorption, by our tests."], "caution": "Some of these results are doubtful; see the notes after them.", "values": {"formation_energy_with_its_atom_put_in_its_element_eV": null, "element_as": null, "change_of_net_moment_muB": null}, "structure": {"cell": {"a": 5.06, "b": 7.05, "c": 8.33, "alpha": 69.66, "beta": 77.45, "gamma": 84.83}, "sites": [["Li", "2i", 0.1409, 0.5024, 0.2667], ["Li", "2i", 0.3094, 0.2393, 0.9046], ["W", "2i", 0.1873, 0.9508, 0.3354], ["W", "2i", 0.3017, 0.7465, 0.822], ["O", "2i", 0.0497, 0.1065, 0.1323], ["O", "2i", 0.0798, 0.7119, 0.3679], ["O", "2i", 0.1789, 0.5216, 0.8201], ["O", "2i", 0.1801, 0.9144, 0.5749], ["O", "2i", 0.353, 0.2523, 0.2999], ["O", "2i", 0.3554, 0.6868, 0.0362], ["O", "2i", 0.4608, 0.0622, 0.766]], "relaxed_in": "r²SCAN", "starting_structure": "a measured one from the Crystallography Open Database"}, "ground_state": {"method": "r²SCAN", "program": "dft", "energy_above_hull_meV_per_atom": 0, "magnetic_order": "none"}, "notes_on_the_results": {"notes": ["Those differ slightly, which adds to the error of any difference between the runs, and can by itself fail a check.", "Its energy isn't settled. Of the 63 atoms over 5.1 Å away, it moves 2 by more than the 0.5 Å that is allowed. The largest such move is Li's 0.86 Å, so the supercell may be too small for it, or the crystal unstable. In a supercell of 110 atoms that repeats every 10.8 Å, the calculation gave 11.99 eV for the vacancy on W2, against bcc W (space group Im-3m). The cell's net moment changed by 2.00 μB. A lone vacancy's energy in this crystal may be very different, so nothing here counts as a value. A learned potential (PET-OMat) gave DFT its first guess. Ten further starting structures for DFT, on one of the sites, had a new bond or two between the vacancy's anions, or one anion moved into the empty site. One of the first kind gave the lowest form, though those anions moved apart again. Such a starting structure might lower another site too."]}, "run_times": {"this_property": ["The learned potential PET-OMat, relaxations of a supercell with a vacancy (109 atoms, 2 defect positions): 5.5 min on 16 vCPUs (AMD EPYC).", "r²SCAN relaxation in a fixed cell, 10 runs (8 k-points): from 81 s (109 atoms, 17 steps) to 4.0 min (109 atoms, spin-polarised, 11 steps) on 16 vCPUs, summing to 24 min.", "r²SCAN relaxation in a fixed cell, 6 runs (109 atoms, 8 k-points): from 9 s (spin-polarised, 10 steps) to 12 s (21 steps) on one H100 GPU, summing to 60 s.", "r²SCAN single point, 7 runs (109 atoms): from 52 s (8 k-points, spin-polarised) to 65 s (18 k-points, spin-polarised) on 16 vCPUs (AMD EPYC), summing to 7.0 min.", "r²SCAN single point, 21 runs: from 9 s (22 atoms, 40 k-points) to 7.3 min (109 atoms, 8 k-points, spin-polarised) on 4 vCPUs, summing to 62 min.", "r²SCAN single point, 2 runs (109 atoms, 8 k-points, spin-polarised): 6 s each on one H100 GPU.", "r²SCAN single point (109 atoms, 8 k-points, spin-polarised): 3.4 min on 16 vCPUs (AMD EPYC).", "Together these used 15 vCPU-hours and 72 s of an H100.", "Its runs, timed or not, include those on the perfect crystal, but not any shared ones behind its element's energy."]}}